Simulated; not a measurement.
{"reaction": "[Ni(H₂O)₆]²⁺ + C₆H₄N₃⁻ ⇌ [Ni(C₆H₄N₃)(H₂O)₅]⁺ + H₂O", "what": "Binding of C₆H₄N₃⁻, to give Ni(II) with 1 × benzotriazole, at a net charge of +1", "ligand": {"name": "benzotriazole", "as_a_neutral_molecule": "C₆H₅N₃", "SMILES_without_its_movable_protons,_and_with_its_donors_numbered": "c12ccccc1[n-:1][n:2][n:3]2"}, "about": "An equilibrium in water at 25 °C and infinite dilution, of the sort that decides what wet etches, cleans and polishes dissolve and keep in solution. A complex here has one central atom, and is given in its lowest form found, with whatever number of bound waters that has. Ions and ligands are crossed to fill series, so many of these species would really precipitate, polymerise or react further, or form too slowly to be seen, and none of that is considered.", "series": ["Binding of C₆H₄N₃⁻, to give M(II) with 1 × benzotriazole, at a net charge of +1", "Binding of L, with a charge of −1, to give Ni(II) with 1 × L, at a net charge of +1", "Binding of C₆H₄N₃⁻, to give Ni(II) with n × benzotriazole, at a net charge of +2 − n"], "method": {"solvent": "There are two models of the water, both inside a continuum. The fuller one gives each solute 12 explicit outer waters, beyond any that are bound to its centre. The other has no outer waters. The continuum has no hydrogen bonds, and hydrates small or highly charged ions too weakly, so without outer waters a reaction that neutralises charge is often too favourable by many powers of ten.", "structures": "The learned potential OrbMol-v2, with a cheap continuum and corrections from DFT, searched the number of bound waters, the donors, the protons' places, the shape and the conformation. The lowest forms were then relaxed in B3LYP-D4 by PySCF, in C-PCM water with SMD's radii, with def2-SVP on H to F, def2-TZVP on heavier atoms (less the main groups' f functions), and diffuse functions on N, chalcogens and halogens. They were ranked by their free energy in ωB97M-V, the main method, less 8 kJ/mol for each bound water, which is our estimate of its gain from outer waters. The lowest was given outer waters, as were any close second and any likely form with one or two more bound waters, which may last only among outer ones. The lowest of those was then taken, by that method and the potential's vibrations, or by DFT's own where those were in doubt. It's used in every method. The model with no outer waters uses the form from which that cluster was begun, which needn't be its own lowest. Except under its clusters, a species is described below as it is with no outer waters.", "outer_waters": "The learned potential searched about 250 arrangements of the outer waters on that form, and B3LYP-D4 relaxed the whole of the likeliest cluster in which the solute keeps its protons and ligands. Its vibrations are from one-sided differences of DFT's forces, less the potential's estimate of their anharmonic error. A solute X has the chemical potential of X(H₂O)₁₂, less that of (H₂O)₁₂ at a twelfth of the liquid's concentration. One minimum so stands for the liquid's many arrangements. Bound waters may come off as it relaxes, which leaves more than 12 outer ones, and those further ones are subtracted at water's own chemical potential. The solute's conformation isn't searched again among the waters, so it may keep an inner hydrogen bond that they would really open. A free ligand, or an ion with only water's ligands, usually has the mean of two or three independent searches. Any CCSD(T) value with outer waters is ωB97M-V's, plus what CCSD(T) changes in the reaction without them, in which each proton is for this counted as H₃O⁺ less H₂O. There is none if a species has another form among the waters.", "free_energies": "All methods share the terms for nuclear motion: a rigid rotor with B3LYP-D4's unscaled harmonic vibrations, from differences of its forces, with Grimme's free-rotor entropy for modes under about 100 cm⁻¹. Small imaginary wavenumbers, which waters' nearly free turns often give, count as real. The terms include the spin's multiplicity and the symmetry number, which for a complex and its clusters is that of its donors on the nearest ideal polyhedron, halved if it's chiral and its ligand isn't. A linear complex has the whole molecule's, if that is larger. Other forms, conformers and orbital degeneracy aren't counted. Solutes are at 1 mol/L, and water is the pure liquid.", "energies": "Final energies are single points by PySCF, in the def2-TZVPD basis with density fitting, in SMD's continuum of water at 25 °C, with SMD18's radii for Br and I and at least 2 Å for each metal. Elements past Kr have def2's scalar-relativistic core potentials, and there is no other relativity, no spin–orbit coupling and no counterpoise correction. The second continuum is C-PCM, with 1.2 times the van der Waals radii (1.32 Å for H, and at least 2.4 Å for metals) and no surface tensions. The values in a vacuum are on the same structures. There most ions with two or more negative charges don't bind their last electrons, which only the basis holds in. Open shells are unrestricted. Several fillings of the centre's open shell were tried where its levels lie close. ", "water": "With outer waters, a water molecule's chemical potential is the step from (H₂O)₁₂ to (H₂O)₁₃, by the means of about 16 searches of each. Without them, it's that of one molecule in the continuum, at 55.34 mol/L.", "properties": "Charges, spins and Wiberg's bond orders are of ωB97M-V's orbitals in SMD, in intrinsic atomic orbitals that are built on the free atoms' Hartree–Fock orbitals. The frontier levels are that calculation's too, where the lowest empty one is often a diffuse state, and the dipole is about the centre of mass.", "tests": "Of 464 species that were searched again with twice the starts, 13 came out over 14 kJ/mol lower with outer waters, which is 2.5 powers of ten in a constant, and 13 as much higher. The largest fall was 25 kJ/mol. Of 925 searches of outer waters on ions that had several, 1 ended over 25 kJ/mol above their middle one, or the lower of two. Such a stray is left out, but wouldn't be noticed in a complex with a ligand, which nearly always has only one. In 189 reactions with no outer waters, ωB97M-V/def2-QZVPPD was 2.9 kJ/mol from the main method on average (4.2% of their free energies' mean size). In 189 reactions with no outer waters, ωB97M-V by Psi4 was 0.9 kJ/mol from the main method on average (1.3% of their free energies' mean size).", "runs": "The runs below include those on rival forms, whose warnings needn't apply to the forms that are used."}, "results": [{"model": "with 12 outer waters", "equation": "[Ni(H₂O)₆]²⁺ + C₆H₄N₃⁻ ⇌ [Ni(C₆H₄N₃)(H₂O)₅]⁺ + H₂O", "known_error": "Against 553 binding constants that were measured, or follow from measured constants, ωB97M-V's values with 12 outer waters were 2.5 powers of ten off on average (50% of their mean size), with a mean error of +1.8. The other methods' average misses were: PBE0-D3(BJ) 3.3, r²SCAN-D4 2.9, CCSD(T) 2.5 (on 131). Between like-charged cases that differ only in the ion or the ligand, the 2741 changes were off by 67% of their measured mean size, and 92% of the 1754 of a power of ten or more had the right sign. Within one oxidation state, the 2708 changes were off by 67% of their measured mean size, and 92% of the 1736 of a power of ten or more had the right sign. The check of ωB97M-V, whose marks were 2 powers of ten, 50% and 85%, was missed. For the 270 with a ligand that we class, like this one, as binding by one donor, the mean error was +0.3, with a standard deviation of 1.9. For the 137 with this case's charges, the mean error was +1.3, with a standard deviation of 2.0. For the 43 with this ion, the mean error was +3.4, with a standard deviation of 2.5. Too few have this ligand to give an error for those.", "scatter": "Independent searches of one solute's outer waters scatter by about 6 kJ/mol, which here is a standard deviation of about 1.3 in the value.", "log₁₀ K of binding": {"ωB97M-V": 7.9, "PBE0-D3(BJ)": 8.1, "r²SCAN-D4": 7.4}, "agreement": "The 3 methods agree in sign, and span 0.7, or 9% of ωB97M-V's value. They share the structures and the model of the water, whose errors aren't in that spread."}, {"model": "with no outer waters", "equation": "[Ni(H₂O)₆]²⁺ + C₆H₄N₃⁻ ⇌ [Ni(C₆H₄N₃)(H₂O)₅]⁺ + H₂O", "known_error": "Against 553 binding constants that were measured, or follow from measured constants, ωB97M-V's values with no outer waters were 9.3 powers of ten off on average (185% of their mean size), with a mean error of +9.3. The other methods' average misses were: PBE0-D3(BJ) 10.0, r²SCAN-D4 10.1, LC-ωPBE-D3(BJ) 10.4, CCSD(T) 9.1 (on 188). Between like-charged cases that differ only in the ion or the ligand, the 2741 changes were off by 121% of their measured mean size, and 93% of the 1754 of a power of ten or more had the right sign. Within one oxidation state, the 2708 changes were off by 120% of their measured mean size, and 93% of the 1736 of a power of ten or more had the right sign. The check of ωB97M-V, whose marks were 2 powers of ten, 50% and 85%, was missed. For the 270 with a ligand that we class, like this one, as binding by one donor, the mean error was +6.9, with a standard deviation of 5.1. For the 137 with this case's charges, the mean error was +7.7, with a standard deviation of 4.2. For the 43 with this ion, the mean error was +9.3, with a standard deviation of 5.4. Too few have this ligand to give an error for those.", "log₁₀ K of binding": {"ωB97M-V": 7.7, "PBE0-D3(BJ)": 9.0, "r²SCAN-D4": 8.6, "LC-ωPBE-D3(BJ)": 9.5}, "agreement": "The 4 methods agree in sign, and span 1.8, or 23% of ωB97M-V's value. They share the structures and the model of the water, whose errors aren't in that spread.", "in_another_continuum": {"ωB97M-V in C-PCM": 10.0}}], "free_energy's_parts_kJ_per_mol": {"ωB97M-V energy in a vacuum": -833.4, "ωB97M-V SMD solvation": 765.1, "B3LYP-D4 nuclear motion, with spin and symmetry": 24.3, "total with no outer waters": -44.0, "ωB97M-V change to the model with outer waters": -1.3, "total with 12 outer waters": -45.2}, "species": [{"species": "[Ni(H₂O)₆]²⁺", "spin": "triplet", "spins_tried": ["triplet"], "ωB97M-V_⟨S²⟩": 2.003, "coordination_number": 6, "shape": "octahedral", "bonds_to_the_centre": [{"donor": "H₂O", "B3LYP-D4_lengths_Å": [2.083, 2.084, 2.085, 2.086, 2.086, 2.088], "ωB97M-V_bond_orders": [0.17, 0.17, 0.17, 0.17, 0.17, 0.16]}], "ωB97M-V_charges_e": {"Ni": 1.42, "H₂O, on average": 0.1}, "ωB97M-V_spin_on_the_centre": 1.78, "most_positive_proton": {"on": "O", "ωB97M-V_charge_e": 0.436, "B3LYP-D4_bond_length_Å": 0.972}, "ωB97M-V_levels_eV": {"highest filled": -11.33, "lowest empty": 0.349}, "ωB97M-V_dipole_D": 3.65, "ωB97M-V_SMD_solvation_energy_kJ_per_mol": -916.6, "B3LYP-D4_zero_point_energy_kJ_per_mol": 390.5, "B3LYP-D4_symmetric_stretch_of_the_bonds_to_the_centre_cm⁻¹": 361, "symmetry_number": 24, "searched": {"relaxations by the learned potential": 264, "constitutions ranked by DFT": 7, "forms that DFT began to relax": 5}, "its_clusters_with_outer_waters": [{"hydrogen_bonds_given_to_the_outer_waters": 12, "hydrogen_bonds_taken_from_them": 6, "ωB97M-V_charge_on_them_e": 0.51, "B3LYP-D4_bonds_to_the_centre_Å": {"H₂O": [2.1, 2.103, 2.104, 2.112, 2.113, 2.114]}, "ωB97M-V_chemical_potential_less_that_with_no_outer_waters_kJ_per_mol": -19.2}, {"hydrogen_bonds_given_to_the_outer_waters": 12, "hydrogen_bonds_taken_from_them": 5, "ωB97M-V_charge_on_them_e": 0.55, "B3LYP-D4_bonds_to_the_centre_Å": {"H₂O": [2.098, 2.099, 2.101, 2.102, 2.119, 2.124]}, "ωB97M-V_chemical_potential_less_that_with_no_outer_waters_kJ_per_mol": -19.9}, {"hydrogen_bonds_given_to_the_outer_waters": 12, "hydrogen_bonds_taken_from_them": 5, "ωB97M-V_charge_on_them_e": 0.56, "B3LYP-D4_bonds_to_the_centre_Å": {"H₂O": [2.079, 2.094, 2.108, 2.108, 2.121, 2.14]}, "ωB97M-V_chemical_potential_less_that_with_no_outer_waters_kJ_per_mol": -19.3}]}, {"species": "C₆H₄N₃⁻", "spin": "singlet", "ωB97M-V_most_negative_donor's_charge_e": -0.39, "ωB97M-V_levels_eV": {"highest filled": -8.042, "lowest empty": 1.337}, "ωB97M-V_dipole_D": 9.48, "ωB97M-V_SMD_solvation_energy_kJ_per_mol": -246.2, "B3LYP-D4_zero_point_energy_kJ_per_mol": 244.1, "symmetry_number": 2, "searched": {"relaxations by the learned potential": 176, "constitutions ranked by DFT": 1, "forms that DFT began to relax": 2}, "its_clusters_with_outer_waters": [{"hydrogen_bonds_given_to_the_outer_waters": 0, "hydrogen_bonds_taken_from_them": 5, "ωB97M-V_charge_on_them_e": -0.36, "ωB97M-V_chemical_potential_less_that_with_no_outer_waters_kJ_per_mol": -1.6}, {"hydrogen_bonds_given_to_the_outer_waters": 0, "hydrogen_bonds_taken_from_them": 5, "ωB97M-V_charge_on_them_e": -0.35, "ωB97M-V_chemical_potential_less_that_with_no_outer_waters_kJ_per_mol": -9.4}, {"hydrogen_bonds_given_to_the_outer_waters": 0, "hydrogen_bonds_taken_from_them": 4, "ωB97M-V_charge_on_them_e": -0.36, "ωB97M-V_chemical_potential_less_that_with_no_outer_waters_kJ_per_mol": -2.5}]}, {"species": "[Ni(C₆H₄N₃)(H₂O)₅]⁺", "spin": "triplet", "spins_tried": ["triplet"], "ωB97M-V_⟨S²⟩": 2.003, "coordination_number": 6, "shape": "octahedral", "opposite_each_other": ["H₂O and H₂O", "H₂O and H₂O", "H₂O and ring N (like atom 1) of C₆H₄N₃"], "bonds_to_the_centre": [{"donor": "ring N (like atom 1) of C₆H₄N₃", "B3LYP-D4_lengths_Å": [2.04], "ωB97M-V_bond_orders": [0.25]}, {"donor": "H₂O", "B3LYP-D4_lengths_Å": [2.099, 2.108, 2.109, 2.111, 2.115], "ωB97M-V_bond_orders": [0.16, 0.15, 0.15, 0.15, 0.16]}], "ωB97M-V_charges_e": {"Ni": 1.38, "C₆H₄N₃": -0.76, "H₂O, on average": 0.07}, "ωB97M-V_spin_on_the_centre": 1.77, "most_positive_proton": {"on": "O", "ωB97M-V_charge_e": 0.433, "B3LYP-D4_bond_length_Å": 0.971}, "ωB97M-V_levels_eV": {"highest filled": -8.519, "lowest empty": 0.51}, "ωB97M-V_dipole_D": 17.02, "ωB97M-V_SMD_solvation_energy_kJ_per_mol": -366.9, "B3LYP-D4_zero_point_energy_kJ_per_mol": 579.3, "symmetry_number": 4, "searched": {"relaxations by the learned potential": 660, "constitutions ranked by DFT": 55, "forms that DFT began to relax": 9}, "other_forms": [{"form": "[Ni(C₆H₄N₃)(H₂O)₅]⁺", "spin": "triplet", "shape": "octahedral", "donors": {"ring N (like atom 2) of C₆H₄N₃": 1, "H₂O": 5}, "free_energy_above_it_with_no_outer_waters_kJ_per_mol": {"ωB97M-V": -8.9, "PBE0-D3(BJ)": -9.7, "r²SCAN-D4": -12.3, "LC-ωPBE-D3(BJ)": -9.2}}], "B3LYP-D4_harmonic_wavenumbers_cm⁻¹": "49i 24 43 100 107 113 117 134 141 145 154 166 173 190 216 226 230 262 292 299 313 327 331 346 403 438 451 456 460 466 517 565 570 583 590 593 599 609 649 708 770 798 802 883 906 936 982 1019 1026 1057 1134 1164 1181 1271 1300 1317 1354 1430 1480 1522 1577 1580 1581 1588 1606 1622 1668 3180 3190 3201 3225 3244 3746 3750 3754 3755 3795 3821 3825 3829 3829", "B3LYP-D4_atoms_Å": "Ni 0.000 0.000 0.000; C -3.525 2.385 -0.060; C -4.911 2.624 -0.171; C -5.729 1.525 -0.376; C -5.194 0.209 -0.472; C -3.835 -0.042 -0.363; C -2.993 1.072 -0.152; N -1.644 1.208 -0.004; N -1.390 2.512 0.160; N -2.478 3.243 0.134; H -5.316 3.636 -0.097; H -6.809 1.663 -0.469; H -5.879 -0.626 -0.638; H -3.440 -1.054 -0.440; O -0.933 -1.881 -0.029; O 1.811 -1.078 -0.050; O 0.020 -0.055 -2.108; O 1.145 1.778 0.032; O -0.021 -0.138 2.107; H 0.862 -0.208 2.505; H -1.384 -2.075 -0.866; H 0.912 -0.074 -2.491; H 1.778 -1.934 0.407; H 1.694 1.863 0.828; H -0.414 0.717 -2.508; H -1.606 -2.003 0.660; H 2.570 -0.609 0.334; H -0.433 0.633 2.531; H 0.390 2.418 0.151", "forms_compared_with_outer_waters": {"about": "Each is from its own search, and as DFT left it. Their free energies are by ωB97M-V and the learned potential's vibrations, and are unsure by about 10 kJ/mol. ", "forms": [{"form": "[Ni(C₆H₄N₃)(H₂O)₅]⁺", "spin": "triplet", "shape": "octahedral", "donors": {"ring N (like atom 1) of C₆H₄N₃": 1, "H₂O": 5}, "free_energy_kJ_per_mol": 0}, {"form": "[Ni(C₆H₄N₃)(H₂O)₅]⁺", "spin": "triplet", "shape": "octahedral", "donors": {"ring N (like atom 2) of C₆H₄N₃": 1, "H₂O": 5}, "free_energy_kJ_per_mol": 7}]}, "its_clusters_with_outer_waters": [{"hydrogen_bonds_given_to_the_outer_waters": 10, "hydrogen_bonds_taken_from_them": 6, "ωB97M-V_charge_on_them_e": 0.27, "B3LYP-D4_bonds_to_the_centre_Å": {"ring N (like atom 1) of C₆H₄N₃": [2.053], "H₂O": [2.094, 2.122, 2.126, 2.134, 2.135]}, "ωB97M-V_chemical_potential_less_that_with_no_outer_waters_kJ_per_mol": -34.3}], "the_first_cluster's_B3LYP-D4_atoms_Å": "Ni 0.000 0.000 0.000; C -3.514 2.303 -0.715; C -4.781 2.517 -1.298; C -5.272 1.513 -2.118; C -4.532 0.321 -2.361; C -3.286 0.101 -1.793; C -2.777 1.118 -0.959; N -1.614 1.242 -0.255; N -1.651 2.413 0.369; N -2.762 3.075 0.123; H -5.344 3.432 -1.107; H -6.249 1.632 -2.592; H -4.963 -0.440 -3.015; H -2.729 -0.813 -1.983; O -1.175 -1.742 0.323; O 1.746 -1.194 0.288; O 0.091 -0.452 -2.071; O 1.368 1.546 -0.350; O -0.212 0.262 2.108; H 0.342 -0.315 2.690; H -1.414 -2.207 -0.514; H 1.024 -0.659 -2.322; H 1.499 -2.048 0.720; H 1.825 1.922 0.439; H -0.194 0.314 -2.640; H -1.998 -1.500 0.804; H 2.372 -0.763 0.923; H -0.095 1.187 2.430; H 0.973 2.314 -0.823; O 2.510 2.545 1.942; H 1.615 2.834 2.266; H 3.067 3.336 1.905; O -1.324 -2.808 -2.187; H -0.711 -3.556 -2.256; H -0.772 -2.006 -2.342; O 0.680 -3.292 1.723; H 0.869 -2.761 2.525; H -0.131 -2.885 1.347; O -1.667 4.677 3.922; H -2.259 4.238 4.551; H -2.243 4.919 3.151; O 1.398 -1.346 3.613; H 1.410 -1.252 4.577; H 2.224 -0.922 3.279; O 2.678 -1.303 -2.287; H 2.539 -1.327 -1.310; H 3.350 -0.619 -2.430; O 3.318 -0.038 2.194; H 3.124 0.932 2.173; H 4.282 -0.126 2.201; O -0.664 1.666 -3.560; H -1.633 1.664 -3.593; H -0.432 2.419 -2.969; O -0.050 2.960 2.507; H -0.595 2.887 1.672; H -0.575 3.538 3.110; O 0.183 3.606 -1.768; H 0.706 4.348 -2.108; H -0.501 4.005 -1.204; O -2.882 -0.601 2.163; H -3.447 0.085 1.775; H -2.007 -0.167 2.281; O -3.080 5.311 1.668; H -3.021 4.512 1.064; H -4.028 5.464 1.798"}], "run_times": ["a search by a learned potential (OrbMol-v2, with a cheap continuum), with single points by B3LYP-D4 in C-PCM water in PySCF, 3 runs (3 to 19 atoms): 18 to 128 s each on 8 vCPUs (AMD EPYC, Intel Xeon).", "relaxation of the likeliest forms by B3LYP-D4 in C-PCM water, in PySCF (19 atoms): 481 s on 8 vCPUs (AMD EPYC).", "a search by a learned potential (OrbMol-v2, with a cheap continuum), with single points and forces by B3LYP-D4 in C-PCM water in PySCF (19 atoms): 189 s on 8 vCPUs (AMD EPYC).", "relaxation of the likeliest forms by B3LYP-D4 in C-PCM water, in PySCF, 2 runs (3 to 13 atoms): 17 to 59 s each on 4 vCPUs (AMD EPYC).", "vibrations by B3LYP-D4 in C-PCM water, in PySCF, 2 runs (3 to 13 atoms): 5 to 371 s each on 4 vCPUs (AMD EPYC).", "def2-TZVPD single points in PySCF, in four functionals in SMD water, and in ωB97M-V also in C-PCM and a vacuum, 6 runs (3 to 19 atoms): 11 to 470 s each on 4 vCPUs (AMD EPYC).", "vibrations by B3LYP-D4 in C-PCM water, in PySCF (19 atoms): 258 s on 16 vCPUs (AMD EPYC).", "a search of outer waters by a learned potential (OrbMol-v2, with a cheap continuum), 8 runs (49 to 65 atoms): 633 to 1,427 s each on 32 vCPUs (AMD EPYC, Intel Xeon).", "relaxation with outer waters by B3LYP-D4 in C-PCM water, in PySCF, 6 runs (49 to 55 atoms): 421 to 1,260 s each on 16 vCPUs (AMD EPYC, Intel Xeon).", "vibrations with outer waters by B3LYP-D4 in C-PCM water, in PySCF, 21 runs (49 to 65 atoms): 1,008 to 3,740 s each on 32 vCPUs (AMD EPYC, Intel Xeon).", "def2-TZVPD single points in PySCF, in three functionals in SMD water, 6 runs (49 to 55 atoms): 663 to 1,486 s each on 16 vCPUs (AMD EPYC, Intel Xeon).", "a search by a learned potential (OrbMol-v2, with a cheap continuum), with single points by B3LYP-D4 in C-PCM water in PySCF (29 atoms): 728 s on 16 vCPUs (AMD EPYC).", "relaxation of the likeliest forms by B3LYP-D4 in C-PCM water, in PySCF (29 atoms): 2,128 s on 16 vCPUs (Intel Xeon).", "a search by a learned potential (OrbMol-v2, with a cheap continuum), with single points and forces by B3LYP-D4 in C-PCM water in PySCF, 2 runs (29 atoms): 1,219 to 1,277 s each on 16 vCPUs (AMD EPYC).", "def2-TZVPD single points in PySCF, in four functionals in SMD water, and in ωB97M-V also in C-PCM and a vacuum, 4 runs (29 atoms): 1,013 to 1,517 s each on 8 vCPUs (AMD EPYC, Intel Xeon).", "vibrations by B3LYP-D4 in C-PCM water, in PySCF, 2 runs (29 atoms): 1,141 to 1,449 s each on 32 vCPUs (AMD EPYC, Intel Xeon).", "relaxation with outer waters by B3LYP-D4 in C-PCM water, in PySCF, 2 runs (65 atoms): 1,403 to 1,883 s each on 32 vCPUs (AMD EPYC, Intel Xeon).", "def2-TZVPD single points in PySCF, in three functionals in SMD water, 2 runs (65 atoms): 1,817 to 2,081 s each on 32 vCPUs (AMD EPYC, Intel Xeon)."]}